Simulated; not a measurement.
{"formula": "SrMg2ZnSi", "space_group": "I4mm", "property": "relaxed structure and formation energy", "method": {"name": "r²SCAN", "program": "dft", "known_error": "On alloys and other crystals with few anions or none in our tests, it missed measured formation enthalpies by 0.05 eV per atom and volumes by 1.5% on average. Its competing phases and elements may have used one too. Put on one zero, their energies agreed within 0.13 meV per atom in nine of ten, but about one magnetic run in fifty ended in another state."}, "notes": ["A learned potential took the relaxation's first steps, and DFT finished it. No distortion of lower symmetry was looked for, except any that an order of spins or orbitals brings, so the crystal may be unstable against one.", "The hull is built from a list of measured and predicted phases of these elements, in the same method. Most of those were relaxed by a learned potential and then loosely by DFT, which in a few left the potential's cell as it was.", "The states at the Fermi level are averaged over about 0.1 eV.", "Our list of phases has no other structure of this formula, so none was compared."], "values": {"formation_energy_eV_per_atom": -0.323, "energy_above_hull_meV_per_atom": 13, "cohesive_energy_eV_per_atom": 2.59, "band_gap_eV": 0.0, "states_at_fermi_level_per_eV_per_atom": 0.3, "unenhanced_sommerfeld_coefficient_mJ_per_K2_per_mol_of_atoms": 0.71, "density_g_per_cm3": 3.3, "volume_Å3_per_atom": 23.1, "magnetic_order": "none", "dimensions_of_bonding": 3, "is_polar": true, "nearest_neighbours_Å": {"Zn–Si": 2.46, "Mg–Si": 2.76, "Sr–Si": 3.34}, "neighbours": {"Sr": "4 Si at 3.34 Å, 4 Zn at 3.38 Å and 8 Mg (4 at 3.59 and 4 at 3.78 Å)", "Mg": "2 Si at 2.76 Å, 2 Zn at 2.85 Å, 4 Mg at 3.13 Å and 4 Sr (2 at 3.59 and 2 at 3.78 Å)", "Zn": "1 Si at 2.46 Å, 4 Mg at 2.85 Å and 4 Sr at 3.38 Å", "Si": "1 Zn at 2.46 Å, 4 Mg at 2.76 Å and 4 Sr at 3.34 Å"}, "lowest_mixture_of_other_formulas": [{"formula": "SrMgSi", "space_group": "P4/nmm", "share_of_atoms": 0.6, "formation_energy_eV_per_atom": -0.477, "structure_is_by_analogy": true}, {"formula": "MgZn2", "space_group": "P6_3/mmc", "share_of_atoms": 0.3, "formation_energy_eV_per_atom": -0.165, "structure_is_from": "the Materials Project"}, {"formula": "Mg", "share_of_atoms": 0.1}], "energy_above_that_mixture_meV_per_atom": 13}, "structure": {"cell": {"a": 4.423, "c": 11.808}, "sites": [["Sr", "2a", 0, 0, 0], ["Mg", "4b", 0, 0.5, 0.24], ["Zn", "2a", 0, 0, 0.3922], ["Si", "2a", 0, 0, 0.6004]], "relaxed_in": "r²SCAN", "before_relaxation": {"source": "a calculated one from the Open Quantum Materials Database", "space_group": "I4mm", "cell": {"a": 4.427, "c": 11.855}, "sites": [["Sr", "2a", 0, 0, 0], ["Mg", "4b", 0, 0.5, 0.2403], ["Zn", "2a", 0, 0, 0.3917], ["Si", "2a", 0, 0, 0.6013]]}}, "notes_on_the_results": {"notes": ["The formation energy is relative to fcc Sr (ferromagnetic in r²SCAN, unlike the real metal; the moments lower that metal by about 8 meV per Sr atom), hcp Mg, hcp Zn and diamond Si.", "No moments survive from a start with parallel spins."]}, "run_times": {"relaxation_and_ground_state": ["The learned potential PET-MAD, first guess at the structure, which DFT may not use (5 atoms): 12 s on 4 vCPUs (AMD EPYC).", "r²SCAN single point, 4 runs (5 atoms): from 6 s (256 k-points, light settings) to 12 s (864 k-points) on 4 vCPUs (AMD EPYC), summing to 36 s.", "r²SCAN relaxation (5 atoms, 400 k-points, 6 steps): 16 s on 4 vCPUs (AMD EPYC).", "r²SCAN single point with band energies (5 atoms, 400 k-points, bands at 184 k-points): 20 s on 4 vCPUs (AMD EPYC).", "Together these used 5.6 vCPU-minutes."]}}